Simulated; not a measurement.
{"formula": "Ba2LaTaO6", "space_group": "C2/m", "property": "dielectric response", "method": {"name": "r²SCAN perturbation theory, at 0 K", "program": "dft", "known_error": "In our tests against measurements, in r²SCAN, electronic permittivities under 5, in transition metals' compounds, were typically 10% off (4 crystals), and static ones from 20 to 40 were 16% off (20, mostly measured at room temperature)."}, "notes": ["The indices and the reflectance, at normal incidence, hold well below the gap and above the vibrations, and the polarisability is by Clausius and Mossotti's relation. A single permittivity is a mean over directions, and the single index and the reflectance follow from the mean electronic permittivity. The principal indices are listed lowest first, and the birefringence is their spread.", "Tensors have x along a and y in the plane of a and b, and a Born tensor is that of the atom at its site's listed position, with a row for each direction of the field. An element's sites are numbered in the structure's order.", "The listed frequencies are harmonic, at Γ and transverse, with each degenerate set given once. Stability away from Γ wasn't calculated.", "The values leave out spin–orbit coupling.", "The remaining notes are on the crystal's structure and ground state.", "In a wide-gap oxide of Ti, V, Nb, Ta, Mo or W, the gap in r²SCAN is typically 0 to 15% below the measured edge of absorption, by our tests."], "caution": "Some of these results are doubtful; see the notes after them.", "values": {"static_permittivity": 38.5, "electronic_permittivity": 4.31, "ionic_permittivity": 34.2, "refractive_index": 2.08, "principal_refractive_indices": [2.07, 2.071, 2.09], "birefringence": 0.019, "reflectance_below_the_gap": 0.123, "electronic_polarisability_Å3_per_formula_unit": 20.3, "static_permittivity_tensor": [[36.6, 0, 2.7], [0, 47.6, 0], [2.7, 0, 31.3]], "electronic_permittivity_tensor": [[4.3, 0, -0.03], [0, 4.29, 0], [-0.03, 0, 4.35]], "born_charges_e": [{"site": "Ba", "mean": 2.69, "tensor": [[2.65, 0, -0.09], [0, 2.66, 0], [-0.13, 0, 2.76]]}, {"site": "La", "mean": 4.73, "tensor": [[4.66, 0, -0.34], [0, 4.58, 0], [0.29, 0, 4.94]]}, {"site": "Ta", "mean": 6.86, "tensor": [[6.97, 0, 0.13], [0, 6.82, 0], [-0.07, 0, 6.79]]}, {"site": "O1", "mean": -2.83, "tensor": [[-3.48, 0, -1.26], [0, -1.78, 0], [-1.32, 0, -3.23]]}, {"site": "O2", "mean": -2.83, "tensor": [[-2.5, 0.92, 0.73], [0.9, -3.29, -1.05], [0.67, -1.01, -2.7]]}], "infrared_active_frequencies_cm-1": [86, 104, 119, 148, 149, 164, 172, 202, 241, 242, 250, 268, 465, 469, 484], "permittivity_that_each_adds": [8.22, 3.84, 1.21, 4.49, 2.88, 4.53, 0.41, 0.76, 0.98, 1.42, 1.89, 1.53, 0.66, 0.74, 0.6], "other_optical_frequencies_cm-1": [62, 65, 98, 105, 109, 201, 362, 367, 384, 526, 530, 784], "highest_polar_longitudinal_frequency_cm-1": 660}, "measured": ["Measured on Ba(La0.5Ta0.5)O3 (alloy): static permittivity 27.1 (ceramic, at 8.7 GHz).", "Measured on Ba2LaTaO6 (phase not stated): static permittivity 37.1 (ceramic, microwave frequency).", "Measured on Ba(La0.5Ta0.5)O3 (alloy): static permittivity 37 (ceramic, microwave)."], "structure": {"cell": {"a": 10.533, "b": 6.094, "c": 6.169, "beta": 125.14}, "sites": [["Ba", "4i", 0.2479, 0, 0.7412], ["La", "2a", 0, 0, 0], ["Ta", "2d", 0, 0.5, 0.5], ["O", "4i", 0.2738, 0, 0.2023], ["O", "8j", 0.0394, 0.269, 0.3145]], "relaxed_in": "r²SCAN", "starting_structure": "a calculated one from the Materials Project"}, "ground_state": {"method": "r²SCAN", "program": "dft", "energy_above_hull_meV_per_atom": 0, "magnetic_order": "none"}, "notes_on_the_results": {"notes": ["The k-mesh may be coarse for the vibrations. It wasn't refined further, since a small error in their forces would change the static permittivity by under 4%.", "Of the 34.2 that the ions add to the mean permittivity, 8.22 comes from the vibration at 86 cm⁻¹ (kinetic energy 51% Ba, 33% O and 14% Ta), 4.53 from that at 164 cm⁻¹ (57% La and 34% O) and 4.49 from that at 148 cm⁻¹ (63% La and 31% O). The polar vibrations' mean frequency, weighted by what each adds and taken over inverse squares, is 125 cm⁻¹.", "The lowest optical vibration's kinetic energy is 92% O, and the highest one's 100% O.", "The structure's symmetry forbids piezoelectricity."]}, "run_times": {"this_property": ["r²SCAN DFPT Γ-point phonons, permittivity and Born charges with their ground state (10 atoms, 60 k-points, 60-point k-mesh for the density and further k-points of its own for the field's response): 18 s on 16 vCPUs (AMD EPYC)."]}}